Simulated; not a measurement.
{"property": "binding energies and charge levels of a defect pair", "host": "zinc-blende GaSb", "formula": "GaSb", "space_group": "F-43m", "defect": "Be on a site of Ga next to a vacancy of Sb", "symbol": "Be_Ga–v_Sb", "method": "The defects' values and the gaps are calculated by DFT, and not measured. The main ones are the hybrid HSE06's, with r²SCAN's beside them where those were obtained. The program is the DFT code, a plane-wave PAW code, at 420 eV, with one mean-value k-point in each supercell. In every functional the cell is held at r²SCAN's lattice, and the host's sites and the distances between them are r²SCAN's. At each charge r²SCAN relaxed many starts in the small cell (sites, bonds made or broken, spins and random moves), and the best of those in the main cell. HSE06 then relaxed the best few at the charges that might be stable, with further starts where a carrier might settle on one atom. In the main cell the lowest states' energies add r²SCAN's change from that k-point to a 2×2×2 mesh. Charged cells have Kumagai and Oba's correction (Phys. Rev. B 89, 195205), by our own code, with the static permittivity. Band edges are the perfect crystal's in the same functional, a hybrid's from a coarse mesh plus r²SCAN's change to a fine one, and they aren't shifted to the measured gap. As a check of the size, r²SCAN's lowest structures were relaxed again in the large cell. There is no spin–orbit coupling, dispersion term or vibrational energy. Each run's spin is collinear and fixed. Open shells with no net spin were tried only on dangling bonds in a covalent crystal, or where some moments had turned over by themselves. Holes on separate anions were mostly tried only with parallel spins, so their net spin is undecided.", "known_error": "Against 60 measured levels of pairs, most of them in Si and none a deep one in an oxide, this method's HSE06 missed by 0.09 eV on average and by at most 0.42, so close levels or spins may be in the wrong order, and 14 of the 60 came out metastable or at or beyond a band's edge. Against 18 measured binding energies HSE06 missed by 0.21 eV on average and by at most 0.74, nearly always binding too strongly. Other functionals' values weren't checked against measurements. Levels in wide-gap oxides and nitrides are probably less sure, since they move with the share of exact exchange. The large cell moved about 95% of r²SCAN's levels and bindings by 0.09 eV or less, though it tends to move a layered host's further. Searching 61 defects again, with three times the random moves, found a lower state in HSE06 for 5 of them, by 0.2 to 0.5 eV, and at 7 of 183 stable charges.", "definitions": "The two parts are nearest neighbours of their kinds of site, and an interstitial lies beside its partner or on an atom beside it. A binding energy is the separate parts' energy less the pair's, so it's positive where they attract. At a fixed charge the parts share it in the cheapest way that their counted states allow, which may leave a hole (h⁺) or an electron (e⁻) to the crystal. At a given Fermi level each has its own stable charge, and electrons come and go at that level. A neutral defect is the lowest of its neutral state and its charged ones with their carriers given to the crystal, at the band's edge or self-trapped. Each charge has the lowest sites, shape and spin that were found for it, so a level may join states on unlike sites. Levels are thermodynamic. Stable charges, structures and unlabelled values are HSE06's. A level at or just beyond an edge is of a localised state, and may lie inside the real gap, above all where HSE06's is too narrow. Another functional's values are for the same charges, from its own valence band, and may lie outside its own gap. They're left out where no such state was obtained in it, or its lowest isn't counted. A state isn't counted if a carrier has over 30% of its weight spread on the far half of the atoms, so shallow, hydrogen-like levels are missing, and such a donor or acceptor shows as charged across the gap. Nor is one in which the host breaks down at an extreme charge, by joining its anions with more holes than the parts bring or by further atoms leaving their sites, though most that have a milder charge's shape do count, as do most pairs with v_O at +2. Such states weren't searched in full. A state's energy is its cell's less the perfect cell's, with its electrons exchanged at the valence band's top and no reservoir for its atoms. Its nearest atoms are in Å from its middle. An atom's moment is the spin in its share of the cell, which can be a neighbour's dangling bond's. A small v is a vacancy.", "notes_with_values_in_HSE06_unless_they_name_another_method": ["Some of these results are doubtful; see the notes after them."], "band_gap_eV": {"HSE06": 0.76, "r2SCAN": 0.41}, "binding_energies": {"at_fixed_charge": [{"reaction": "Be_Ga(-1) + v_Sb(+1) + 2 h⁺ → Be_Ga–v_Sb(+2)", "binding_eV": {"HSE06": 0.62}}, {"reaction": "Be_Ga(-1) + v_Sb(+1) → Be_Ga–v_Sb(0)", "binding_eV": {"HSE06": 0.4, "r2SCAN": 0.41, "r2SCAN_in_the_large_cell": 0.42}}, {"reaction": "Be_Ga(-1) + v_Sb(-1) → Be_Ga–v_Sb(-2)", "binding_eV": {"HSE06": 0.08, "r2SCAN": 0.11, "r2SCAN_in_the_large_cell": 0.07}}], "by_fermi_level_in_HSE06": [{"fermi_level": "the valence band's top", "reaction": "Be_Ga(-1) + v_Sb(+1) → Be_Ga–v_Sb(+2) + 2 e⁻", "binding_eV": {"HSE06": 0.62}}, {"fermi_level": "mid-gap", "reaction": "Be_Ga(-1) + v_Sb(+1) → Be_Ga–v_Sb(0)", "binding_eV": {"HSE06": 0.4}}, {"fermi_level": "the conduction band's bottom", "reaction": "Be_Ga(-1) + v_Sb(-1) → Be_Ga–v_Sb(-2)", "doubt": "Undecided, since in HSE06 it would move by -1.1 eV with the rearranged states that aren't counted.", "binding_eV": {"HSE06": 0.08}}], "between_neutral_defects_in_HSE06": {"binding_eV": {"HSE06": 0.91}, "with_their_carriers_in_the_crystal": ["Be_Ga(-1)"]}}, "stable_charges_in_HSE06": [2, 0, -2], "charge_transition_levels": [{"transition": "(+2/0)", "above_valence_band_eV": {"HSE06": 0.11, "r2SCAN": -0.12, "r2SCAN_in_the_large_cell": -0.13}, "below_conduction_band_in_HSE06_eV": 0.65}, {"transition": "(0/-2)", "above_valence_band_eV": {"HSE06": 0.56, "r2SCAN": 0.34, "r2SCAN_in_the_large_cell": 0.35}, "below_conduction_band_in_HSE06_eV": 0.19}], "levels_of_metastable_charges_between": [{"transition": "(+2/+1)", "above_valence_band_eV": {"HSE06": 0.29, "r2SCAN": 0.02}, "below_conduction_band_in_HSE06_eV": 0.47}, {"transition": "(0/-1)", "above_valence_band_eV": {"HSE06": 0.66, "r2SCAN": 0.42}, "below_conduction_band_in_HSE06_eV": 0.09}, {"transition": "(-1/-2)", "above_valence_band_eV": {"HSE06": 0.46, "r2SCAN": 0.27}, "below_conduction_band_in_HSE06_eV": 0.3}], "parts_alone": {"Be_Ga": {"stable_charges_in_HSE06": [-1], "charge_transition_levels": []}, "v_Sb": {"stable_charges_in_HSE06": [1, -1], "charge_transition_levels": [{"transition": "(+1/-1)", "above_valence_band_eV": {"HSE06": 0.4, "r2SCAN": 0.19, "r2SCAN_in_the_large_cell": 0.18}, "below_conduction_band_in_HSE06_eV": 0.36}], "levels_of_metastable_charges_between": [{"transition": "(+1/0)", "above_valence_band_eV": {"HSE06": 0.51, "r2SCAN": 0.27, "r2SCAN_in_the_large_cell": 0.27}, "below_conduction_band_in_HSE06_eV": 0.25}, {"transition": "(0/-1)", "above_valence_band_eV": {"HSE06": 0.29, "r2SCAN": 0.12, "r2SCAN_in_the_large_cell": 0.09}, "below_conduction_band_in_HSE06_eV": 0.46}], "levels_at_or_just_beyond_an_edge_in_HSE06": [{"transition": "(+3/+1)", "above_valence_band_eV": {"HSE06": -0.08, "r2SCAN": -0.31, "r2SCAN_in_the_large_cell": -0.31}, "below_conduction_band_in_HSE06_eV": 0.84}, {"transition": "(-1/-2)", "above_valence_band_eV": {"HSE06": 0.83, "r2SCAN": 0.61, "r2SCAN_in_the_large_cell": 0.59}, "below_conduction_band_in_HSE06_eV": -0.07}]}}, "states": [{"method": "HSE06, with r²SCAN's change to the finer mesh in its energy", "charge": 2, "stable_for_fermi_levels_eV": [0.0, 0.11], "net_spin_μB": 0, "structure": "One Be lies 0.59 Å from a 4-fold site of Ga, with 3 Sb at 2.40 Å. A 4-fold site of Sb is empty, 3.24 Å from the Be.", "energy_eV": {"HSE06": 10182.552}, "of_which_Kumagai_Oba_correction_eV": 0.072, "nearest_atoms": ["Be 0.94 -0.94 0.94", "Sb 2.07 0.85 2.07", "Sb 2.07 -2.07 -0.85", "Sb -0.85 -2.07 2.07", "Ga -2.79 -0.93 -2.79", "Ga -2.79 2.79 0.93", "Ga 0.93 2.79 -2.79"]}, {"method": "HSE06, with r²SCAN's change to the finer mesh in its energy", "charge": 1, "stable_for_fermi_levels_eV": null, "net_spin_μB": 1, "structure": "One Be lies 0.53 Å from a 4-fold site of Ga, with 3 Sb at 2.40 to 2.41 Å. A 4-fold site of Sb is empty, 3.19 Å from the Be. Its largest moments, in μB, are 0.46 on Ga.", "energy_eV": {"HSE06": 10182.841}, "of_which_Kumagai_Oba_correction_eV": -0.032}, {"method": "HSE06, with r²SCAN's change to the finer mesh in its energy", "charge": 0, "stable_for_fermi_levels_eV": [0.11, 0.56], "net_spin_μB": 0, "structure": "One Be lies 0.57 Å from a 4-fold site of Ga, with 3 Sb at 2.40 to 2.41 Å. A 4-fold site of Sb is empty, 3.22 Å from the Be.", "energy_eV": {"HSE06": 10182.767}, "of_which_Kumagai_Oba_correction_eV": 0, "nearest_atoms": ["Be 0.93 -0.93 0.93", "Ga -2.41 1.98 0.10", "Ga -2.41 -0.11 -1.98", "Sb 2.08 -2.08 -0.84", "Sb 2.08 0.84 2.08", "Sb -0.85 -2.08 2.08", "Ga 0.87 2.74 -2.74"], "next_state_found": {"method": "HSE06, with r²SCAN's change to the finer mesh in its energy", "higher_by_eV": {"HSE06": 0.11}, "net_spin_μB": 0, "structure": "One Be lies 0.53 Å from a 4-fold site of Ga, with 3 Sb at 2.41 Å. A 4-fold site of Sb is empty, 3.19 Å from the Be."}}, {"method": "HSE06, with r²SCAN's change to the finer mesh in its energy", "charge": -1, "stable_for_fermi_levels_eV": null, "net_spin_μB": 1, "structure": "One Be lies 0.55 Å from a 4-fold site of Ga, with 3 Sb at 2.40 to 2.41 Å. A 4-fold site of Sb is empty, 3.20 Å from the Be. Of the host's other atoms, these have drawn together: Ga–Ga from 4.34 to 2.92 Å. Its largest moments, in μB, are 0.41 on Ga.", "energy_eV": {"HSE06": 10183.431}, "of_which_Kumagai_Oba_correction_eV": 0.16}, {"method": "HSE06, with r²SCAN's change to the finer mesh in its energy", "charge": -2, "stable_for_fermi_levels_eV": [0.56, 0.76], "net_spin_μB": 0, "structure": "One Ga lies between the sites, with 2 Ga at 2.58 to 2.59 Å and 1 Sb at 2.84 Å. One Be lies 0.56 Å from a 4-fold site of Ga, with 3 Sb at 2.41 Å. A 4-fold site of Sb is empty, 1.20 Å from the Ga and 3.22 Å from the Be. A 4-fold site of Ga is empty, 1.84 Å from the Ga and 4.80 Å from the Be. The two empty sites are 2.66 Å apart. Those two atoms are 4.26 Å apart.", "energy_eV": {"HSE06": 10183.892}, "of_which_Kumagai_Oba_correction_eV": 0.445, "nearest_atoms": ["Ga -0.71 -0.73 0.87", "Be 1.98 1.99 -1.02", "Sb -2.72 0.00 -1.97", "Sb 0.03 -2.69 -1.97", "Sb 3.14 3.15 0.74", "Ga -1.48 1.44 2.07", "Sb 3.11 0.19 -2.17", "Sb 0.19 3.12 -2.17", "Ga 1.44 -1.48 2.10", "Sb -2.73 -2.72 0.92"], "next_state_found": {"method": "HSE06, with r²SCAN's change to the finer mesh in its energy", "higher_by_eV": {"HSE06": 0.18}, "net_spin_μB": 0, "structure": "One Be lies 0.53 Å from a 4-fold site of Ga, with 3 Sb at 2.40 to 2.42 Å. A 4-fold site of Sb is empty, 3.19 Å from the Be. Of the host's other atoms, these have drawn together: Ga–Ga from 4.34 to 2.80 Å."}}, {"method": "HSE06, with r²SCAN's change to the finer mesh in its energy", "charge": -3, "stable_for_fermi_levels_eV": null, "net_spin_μB": 1, "structure": "One Be lies 0.51 Å from a 4-fold site of Ga, with 3 Sb at 2.41 to 2.42 Å. A 4-fold site of Sb is empty, 3.17 Å from the Be. Of the host's other atoms, these have drawn together: Ga–Ga from 4.34 to 2.91 Å. Its largest moments, in μB, are 0.16 on Ga and 0.16 on Ga.", "energy_eV": {"HSE06": 10185.047}, "of_which_Kumagai_Oba_correction_eV": 0.832}], "search": {"charges_tried": [-4, -3, -2, -1, 0, 1, 2, 3, 4], "r2SCAN_relaxations_in_the_small_cell": 380, "r2SCAN_relaxations_in_the_main_cell": 84, "HSE06_relaxations": 14}, "host_crystal": {"lattice": "relaxed in r²SCAN", "primitive_cell_Å": ["3.0663 -3.0663 0.0000", "-3.0662 0.0000 -3.0659", "3.0663 3.0663 0.0000"], "atoms_Å": ["Ga 3.0663 3.0663 0.0000", "Sb 1.5332 -1.5332 -1.5330"], "static_permittivity_in_r2SCAN_xx_yy_zz": [16.8, 16.8, 16.8], "supercells": {"small": {"atoms": 64, "nearest_image_Å": 12.3}, "main": {"atoms": 216, "nearest_image_Å": 18.4, "matrix": [[3, 6, 3], [3, 0, 3], [3, 0, -3]], "k_point": [0.23, -0.23, -0.25]}, "large": {"atoms": 384, "nearest_image_Å": 24.5}}}, "notes_on_the_results": {"notes_with_values_in_HSE06_unless_they_name_another_method": ["Be_Ga–v_Sb(-2) has more of the host's atoms off their sites than at +2, so its further carriers may be held by the rearranged host as much as by the defect.", "v_Sb(-1) is metastable: in r²SCAN the same atoms are 0.49 eV lower as another defect, which isn't counted and wasn't itself searched. There: One Ga lies 0.33 Å from a 4-fold site of Sb, with 3 Ga at 2.44 to 2.47 Å. A 4-fold site of Ga is empty, 2.99 Å from the Ga.", "v_Sb(-2) is metastable: in r²SCAN the same atoms are 0.91 eV lower as another defect, which isn't counted and wasn't itself searched. There: One Ga lies 0.34 Å from a 4-fold site of Sb, with 3 Ga at 2.44 to 2.45 Å. A 4-fold site of Ga is empty, 3.00 Å from the Ga. Its largest moments, in μB, are 0.11 on Sb and 0.10 on Sb.", "In HSE06, for Fermi levels from 0.31 to 0.76 eV, the atoms of v_Sb are lowest at the charge -3, by up to 1.06 eV, with an atom on or near another's site. That is taken as another defect and isn't counted, so the charges that are given as stable there are only metastable. There: One Ga lies 0.33 Å from a 4-fold site of Sb, with 3 Ga at 2.45 Å. A 4-fold site of Ga is empty, 2.98 Å from the Ga."]}, "run_times": ["search of many r²SCAN relaxations, four at a time, in the small cell, 14 runs (63 to 64 atoms): 590 to 3,351 s each on 16 vCPUs (AMD EPYC).", "r²SCAN relaxation, in the main cell, 86 runs: 6 to 33 s each on one H100.", "HSE06 band edges, in the primitive cell (2 atoms): 10 s on 32 vCPUs (AMD EPYC).", "r²SCAN band edges, in the primitive cell, 2 runs (2 atoms): 6 to 26 s each on 32 vCPUs (AMD EPYC).", "HSE06 relaxation, in the main cell, 15 runs: 19 to 155 s each on one H100.", "r²SCAN single point, in the main cell on 2×2×2 k-points, 23 runs: 13 to 27 s each on one H100.", "r²SCAN single point, in the main cell, 11 runs: 6 to 10 s each on one H100.", "r²SCAN relaxation, in the large cell, 4 runs: 14 to 20 s each on one H100."]}